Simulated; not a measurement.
{"formula": "RbNaLiP", "space_group": "R3m", "property": "effective masses", "method": {"name": "r²SCAN+rVV10 without spin–orbit coupling or phonons, as the bare bands' conductivity masses, averaged over each edge's carriers at 300 K", "program": "The DFT code and BoltzTraP2 26.3.1"}, "notes": ["A carrier's mass is the harmonic mean over directions.", "The distance to the next band is the least at one k-point, among the states within 0.1 eV of the edge.", "Spin–orbit coupling splits a degenerate valence top, and can make the holes' density-of-states mass lighter.", "Coordinates of k are in the reciprocal axes of the conventional cell."], "caution": "Some of these results are doubtful; see the notes after them.", "values": {"electron_mass_mₑ": 0.19, "electron_masses_by_direction_mₑ": {"in the ab plane": 0.2, "along c": 0.18}, "electron_density_of_states_mass_mₑ": 0.17, "effective_density_of_conduction_states_at_300_K_per_cm3": 1.8e+18, "conduction_bottom_at": "Γ", "distance_to_the_next_conduction_band_eV": 4.13, "hole_mass_mₑ": 1.2, "hole_masses_by_direction_mₑ": {"in the ab plane": 0.83, "along c": 27}, "hole_density_of_states_mass_mₑ": 3.5, "effective_density_of_valence_states_at_300_K_per_cm3": 1.6e+20, "valence_top_at": "zone-boundary point k = (0, 0, 1.5)", "distance_to_the_next_valence_band_eV": 0.0}, "structure": {"cell": {"a": 4.614, "c": 18.267}, "sites": [["Rb", "3a", 0, 0, 0], ["Na", "3a", 0, 0, 0.1815], ["Li", "3a", 0, 0, 0.4629], ["P", "3a", 0, 0, 0.7972]], "relaxed_in": "r²SCAN+rVV10", "starting_structure": "a calculated one from the Alexandria database"}, "ground_state": {"method": "r²SCAN+rVV10", "program": "dft", "energy_above_hull_meV_per_atom": 58, "magnetic_order": "none"}, "notes_on_the_results": {"notes": ["Two bands meet at the valence top, to within 5 meV.", "The gap of these bands, 0.33 eV, is well under HSE06's with spin–orbit coupling, 0.62, so a light band's mass is probably too light.", "The remaining notes are on the crystal's structure and ground state.", "In r²SCAN+rVV10, a gap as narrow as this crystal's is often half the real one, or less."], "on_the_method": {"known_error": "These bands' gap is far from HSE06's, which our tests don't cover, and a light band's mass can then be off by a factor of two or more."}}, "run_times": {"this_property": ["r²SCAN+rVV10 single point with band energies, 6 runs (4 atoms, 196 k-points): from 7 s (bands at 58 k-points) to 15 s (bands at 320 k-points) on 4 vCPUs (Intel Xeon), summing to 64 s.", "BoltzTraP2, band interpolation and Boltzmann transport (4 atoms, 3 bands, 563 irreducible k-points): 31 s on 4 vCPUs (Intel Xeon).", "Together these used 6.3 vCPU-minutes."]}}